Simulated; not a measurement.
{"formula": "Ca3PdAu2Sn3", "space_group": "P-62m", "property": "relaxed structure and formation energy", "method": {"name": "r²SCAN", "program": "dft", "known_error": "On alloys and other crystals with few anions or none in our tests, it missed measured formation enthalpies by 0.05 eV per atom and volumes by 1.5% on average. Its competing phases and elements may have used any of our builds. Put on one zero, their energies agreed within 0.13 meV per atom in nine of ten, but about one magnetic run in fifty ended in another state."}, "notes": ["The values with spin–orbit coupling rest on a further run, with no atom moved. All the others leave it out.", "The hull is built from a list of measured and predicted phases of these elements, in the same method. Most of those were relaxed by a learned potential and then loosely by DFT, which in a few left the potential's cell as it was.", "In our tests the cohesive energies of 22 transition metals missed by 0.4 eV per atom on average, and a compound carries its elements' errors in proportion.", "The states at the Fermi level are averaged over about 0.1 eV.", "The formation energy is relative to fcc Ca, fcc Pd (ferromagnetic in r²SCAN, unlike the real metal; the moments lower that metal by about 10 meV per Pd atom), fcc Au and grey Sn.", "Our list of phases has no other structure of this formula, so none was compared.", "r²SCAN puts grey tin, the reference for Sn, about 0.1 eV per atom too far below white tin, the metal (against the real difference in Mehl et al., arXiv:2010.07168). So a metal's formation energy can be about 0.1 eV too high for each Sn atom, as our fit to measured intermetallics also finds, with a wide scatter. That changes its energy above the hull only where elemental Sn is a competing phase."], "structure": {"cell": {"a": 7.598, "c": 4.171}, "sites": [["Ca", "3f", 0.4073, 0, 0], ["Pd", "1a", 0, 0, 0], ["Au", "2d", "1/3", "2/3", 0.5], ["Sn", "3g", 0.7525, 0, 0.5]], "relaxed_in": "r²SCAN", "before_relaxation": {"source": "a calculated one, made by putting other elements into a structure from the Materials Project or the Crystallography Open Database and relaxing it with the learned potential PET-OMat", "space_group": "P-62m", "cell": {"a": 7.966, "c": 3.842}, "sites": [["Ca", "3f", 0.3983, 0, 0], ["Pd", "1a", 0, 0, 0], ["Au", "2d", "1/3", "2/3", 0.5], ["Sn", "3g", 0.7395, 0, 0.5]]}}, "values": {"formation_energy_eV_per_atom": -0.795, "energy_above_hull_meV_per_atom": 21, "cohesive_energy_eV_per_atom": 3.79, "band_gap_eV": 0.0, "states_at_fermi_level_per_eV_per_atom": 0.6, "unenhanced_sommerfeld_coefficient_mJ_per_K2_per_mol_of_atoms": 1.41, "density_g_per_cm3": 7.78, "volume_Å3_per_atom": 23.17, "magnetic_order": "none", "formation_energy_with_spin_orbit_eV_per_atom": -0.804, "band_gap_with_spin_orbit_eV": 0.0, "states_at_fermi_level_with_spin_orbit_per_eV_per_atom": 0.54, "dimensions_of_bonding": 3, "is_polar": false, "nearest_neighbours_Å": {"Pd–Sn": 2.81, "Au–Sn": 2.91, "Ca–Pd": 3.09}, "neighbours": {"Ca": "1 Pd at 3.09 Å, 4 Au at 3.11 Å and 6 Sn (2 at 3.35 and 4 at 3.41 Å)", "Pd": "6 Sn at 2.81 Å and 3 Ca at 3.09 Å", "Au": "3 Sn at 2.91 Å and 6 Ca at 3.11 Å", "Sn": "2 Pd at 2.81 Å, 2 Au at 2.91 Å, 2 Sn at 3.26 Å and 6 Ca (2 at 3.35 and 4 at 3.41 Å)"}, "shortest_distances_of_other_pairs_Å": {"Ca–Ca": 3.99}, "lowest_mixture_of_other_formulas": [{"formula": "CaAuSn", "space_group": "Pnma", "share_of_atoms": 0.667, "formation_energy_eV_per_atom": -0.802, "structure_is_from": "the Materials Project"}, {"formula": "CaPdSn", "space_group": "Pnma", "share_of_atoms": 0.333, "formation_energy_eV_per_atom": -0.843, "structure_is_from": "the Materials Project"}], "energy_above_that_mixture_meV_per_atom": 21}, "notes_on_the_results": {"notes": ["DFT reaches this structure both by itself and after a learned potential has taken the relaxation's first steps. No distortion of lower symmetry was looked for, except any that an order of spins or orbitals brings, so the crystal may be unstable against one.", "No lower state came from starting with parallel or opposed spins. The first, coarse run had moments, which died in the relaxation."]}, "run_times": {"relaxation_and_ground_state": ["The learned potential PET-MAD, first guess at the structure, which DFT may not use (9 atoms): 10 s on 4 vCPUs (Intel Xeon).", "r²SCAN single point, 15 runs (9 atoms): from 10 s (225 k-points, light settings) to 39 s (225 k-points, spin-polarised, light settings) on 4 vCPUs (AMD EPYC), summing to 5.0 min.", "r²SCAN single point, 4 runs (18 atoms, spin-polarised, light settings): from 11 s (5×5×5 k-mesh) to 39 s (162 k-points) on 16 vCPUs (AMD EPYC), summing to 1.9 min.", "r²SCAN relaxation, 2 runs (9 atoms): 19 s (225 k-points, spin-polarised, 5 steps) and 25 s (588 k-points, 9 steps) on 16 vCPUs (AMD EPYC).", "r²SCAN relaxation, 2 runs (9 atoms): 15 s (112 k-points, 5 steps) and 21 s (225 k-points, 4 steps) on 4 vCPUs (AMD EPYC).", "r²SCAN single point with band energies (9 atoms, 270 k-points, bands at 120 k-points): 19 s on 16 vCPUs (AMD EPYC).", "r²SCAN single point with density of states (9 atoms, 112 k-points, 896-point k-mesh for the density of states): 22 s on 4 vCPUs (AMD EPYC).", "r²SCAN+SOC single point with density of states (9 atoms, 112 k-points, 896-point k-mesh for the density of states): 36 s on 16 vCPUs (AMD EPYC).", "Together these used 81 vCPU-minutes."]}}